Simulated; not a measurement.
{"step": "SiCl2SiCl3* → SiCl3* + SiCl2*", "face": "TaSi₂(10-12)", "about": "Part of a network of reactions for the thermal atomic layer deposition of TaSi2 on itself. The slab was cut from the crystal at rev-vdW-DF2's lattice (a = 4.800, c = 6.586 Å), and is 7.6 Å thick, with its lowest 52% of atoms held and Si outermost. In rev-vdW-DF2 it had the lowest surface energy of 24 endings of 6 low-index faces that aren't polar, each in its smallest cell, at chemical potentials midway between those of the film's equilibria with its two neighbouring solids. In rev-vdW-DF2's tests of this slab with Cl, CO and an adatom, a finer k-mesh than the energies' moved an energy of adsorption by up to 0.009 eV (0.6%), a wider cell (where the site was the same) by 0.01 eV (0.7%), and more held layers by 0.06 eV (3.8%), where the percentages are of those energies' mean size.", "method": "Plane-wave PAW DFT in our DFT code. rev-vdW-DF2 made the structures and vibrations, from starts that learned potentials proposed, and r²SCAN+rVV10, optB88-vdW and RPBE are single points on those structures. optB88-vdW is close kin to rev-vdW-DF2, so their agreement shows little, and RPBE has no dispersion, so it binds large fragments too weakly. A star marks what is adsorbed. Each fragment is alone in its cell on a clean face, where a film that grows is crowded and rough. Energies are electronic, with no zero-point energy unless they say so. The slab is Ta27Si60, with its lowest 45 atoms held, in a cell of 1.53 nm² by 25 Å, with a dipole correction. Its k-mesh is 2×2 shifted for structures and 3×3 shifted for energies, which are extrapolated from a Gaussian smearing of 0.2 eV. Each energy had a search for lower electronic states. rev-vdW-DF2's also tested for a magnet, and the other methods have spin only where it found one. Wavenumbers are with the slab held still, so by the reduced mass the stretch of a bond to one of its atoms is too low, by up to about half where that atom is much the lighter. Reactants and products are each at their lowest found, and apart, from runs that aren't among those timed here. Atoms count as bonded within 1.22 times the sum of their covalent radii plus 0.1 Å, and hollows of different stacking aren't told apart.", "search": "The learned potential PET-MAD began 18 scans and 40 guesses with the bonds half made, and refined the lowest, which it also tried at 24 other places. Another learned potential climbed from 32 copies of the lowest tops. DFT tried 3 of the lowest paths, and a lower one may exist. Moves between sites and conformers are taken to be faster than the step. One calculator jumped between all these structures, which is the likely cause of any warning on its trajectory's energy.", "known_errors": ["Against 15 barriers of small molecules on Ru, Rh, Ir and NiAl, derived from measurements (three are those of functionals that match molecular beams, one of them RPBE), the mean absolute error was 0.41 eV (46% of the mean size) in rev-vdW-DF2, 0.50 (55%) in r²SCAN+rVV10, 0.35 (39%) in optB88-vdW and 0.16 (18%) in RPBE. On average rev-vdW-DF2 put the 7 from the gas 0.56 eV (77%) too low, the 5 splittings on the surface 0.29 eV (31%) too low and the 3 recombinations 0.28 eV (22%) too high. In rev-vdW-DF2, 29 differences between them of over 0.2 eV (0.87 on average) were 58% off, and 86% had the right sign. So rev-vdW-DF2 missed our pass mark (0.2 eV and 25%, with differences under 50% off and 85% right in sign). RPBE met it. Trends between faces are barely tested. No measured case had a halogen, a precursor or a large ligand, or was on Mo or a silicide.", "A random 162 steps were searched again on PET-MAD alone, about three times as hard and from another seed. In rev-vdW-DF2 its top was over 0.1 eV lower (about 14% of a typical barrier) in 24, and that much higher in 11. Only 10 of the lower ones were converged saddles that lead to the products, and those were at most 0.5 eV lower.", "As a test of the program alone, VASP made r²SCAN+rVV10 single points on the same structures for 1099 steps of smaller fragments without spin. Its barriers differed from our DFT code's by a mean 0.004 eV (0.6% of their mean size), and by at most 0.03."], "outcome": "The top is a saddle that was converged on DFT's forces, with a negative curvature along its mode. DFT relaxations from its two sides gave the structures before and after it. Those could stop at 0.05 eV/Å, so either may be a shelf and no true minimum.", "top_above_the_reactants_eV": {"rev-vdW-DF2": 0.56, "r²SCAN+rVV10": 0.67, "optB88-vdW": 0.61, "RPBE": 0.82, "range": "0.26 eV, 39% of their mean size (0.11 eV without RPBE)"}, "reaction_energy_eV": {"rev-vdW-DF2": -0.32, "r²SCAN+rVV10": -0.34, "optB88-vdW": -0.27, "RPBE": -0.28, "range": "0.07 eV, 23% of their mean size (0.07 eV without RPBE)", "signs": "agree"}, "rates": {"about": "By transition-state theory, at kT/h over the highest in free energy of the top and the two sides, with no tunnelling, diffusion or count of equivalent paths. Where two fragments meet, a constant is per site, and is to be multiplied by both coverages. The adsorbate's atoms vibrate harmonically on a rigid slab, with imaginary modes and those under 50 cm⁻¹ raised to that, which understates the entropy of what is loosely bound.", "°C": [200, 300, 400], "forward": {"rev-vdW-DF2_zero_point_change_to_the_top_eV": -0.03, "rev-vdW-DF2_prefactor_over_the_top_at_300_°C_per_s": "2.0e+12", "log10_rate_constant_per_s": {"rev-vdW-DF2": [6.6, 7.6, 8.3], "r²SCAN+rVV10": [5.5, 6.7, 7.5], "optB88-vdW": [6.0, 7.1, 7.9], "RPBE": [3.8, 5.3, 6.4], "range": [2.8, 2.3, 1.9], "range_without_RPBE": [1.1, 0.9, 0.8]}}, "backward": {"rev-vdW-DF2_zero_point_change_to_the_top_eV": -0.01, "rev-vdW-DF2_prefactor_over_the_top_at_300_°C_per_s": "1.0e+12", "log10_rate_constant_per_s": {"rev-vdW-DF2": [2.8, 4.4, 5.6], "r²SCAN+rVV10": [1.4, 3.3, 4.6], "optB88-vdW": [2.7, 4.4, 5.5], "RPBE": [0.5, 2.5, 3.9], "range": [2.3, 1.9, 1.7], "range_without_RPBE": [1.4, 1.1, 1.0]}}}, "in_rev-vdW-DF2": {"apart": {"SiCl2SiCl3*": "Si to 1 Si and 1 Ta", "SiCl3*": "Si to 1 Ta", "SiCl2*": "Si to 1 Si and 1 Ta"}, "along_the_path": {"before": {"eV_against_the_top_on_the_structures_mesh": -0.27, "parting_Si2–Si4_Å": 2.39, "bonded": "Si to 1 Si and 1 Ta; Cl to 1 Ta"}, "top": {"eV_against_the_top_on_the_structures_mesh": 0.0, "parting_Si2–Si4_Å": 2.54, "bonded": "Si to 1 Si and 1 Ta; Cl to 1 Ta; Si to 1 Si"}, "after": {"eV_against_the_top_on_the_structures_mesh": -0.62, "parting_Si2–Si4_Å": 3.82, "bonded": "Si to 1 Si and 1 Ta; Cl to 1 Ta; Si to 1 Si"}}, "at_the_top": {"bonds_to_the_slab_Å": {"Si2–Ta(s)": [2.61], "Si2–Si(s)": [2.85], "Cl3–Ta(s)": [2.71], "Si4–Si(s)": [2.71]}, "own_bonds_Å": {"Cl1–Si2": 2.1, "Si2–Cl3": 2.27, "Si2–Si4": 2.54, "Si4–Cl5": 2.12, "Si4–Cl6": 2.1, "Si4–Cl7": 2.09}, "bader_charge_e": -0.7, "bader_charges_e": {"Cl1": -0.71, "Si2": 1.01, "Cl3": -0.68, "Si4": 1.85, "Cl5": -0.73, "Cl6": -0.73, "Cl7": -0.71}, "work_function_eV": {"clean": 4.94, "with_it": 5.5}, "d_band_centre_of_the_bonded_atoms_when_clean_eV": 0.62, "largest_move_of_a_slab_atom_Å": 0.16, "wavenumbers_cm-1": "56i 21 42 48 59 81 92 107 111 128 149 163 179 190 224 261 311 416 452 476 498", "structure_Å": "Cl1 0.00 0.00 2.89; Si2 -0.90 -1.15 1.38; Cl3 0.01 -3.17 1.90; Si4 -3.23 -1.45 2.35; Cl5 -5.16 -2.31 2.31; Cl6 -3.66 0.59 2.62; Cl7 -2.58 -2.21 4.19; Ta(s) -0.67 -0.78 -1.19; Si(s) -3.08 -1.84 -0.32; Ta(s) 0.67 -3.67 -0.69"}}, "run_times": ["a search for a fragment's poses with the learned potential PET-MAD (94 atoms): 609 s on 16 vCPUs (AMD EPYC).", "a search for a step's saddles with the learned potential PET-MAD (94 atoms): 1,806 s on 16 vCPUs (AMD EPYC).", "rev-vdW-DF2 search for a saddle and its ends in our DFT code, with the learned potential PET-MAD choosing the steps (94 atoms): 1,214 s on 16 vCPUs (AMD EPYC).", "rev-vdW-DF2 relaxation of a slab in our DFT code (87 atoms): 36 s on 16 vCPUs (AMD EPYC).", "rev-vdW-DF2 single point on a slab in our DFT code, with a search for lower electronic states, 3 runs (87 to 94 atoms): 24 to 448 s each on 16 vCPUs (AMD EPYC).", "r²SCAN+rVV10 single point on a slab in our DFT code, with a search for lower electronic states, 2 runs (87 to 94 atoms): 135 to 280 s each on 16 vCPUs (AMD EPYC, Intel Xeon).", "optB88-vdW single point on a slab in our DFT code, with a search for lower electronic states, 2 runs (87 to 94 atoms): 43 to 95 s each on 16 vCPUs (AMD EPYC).", "RPBE single point on a slab in our DFT code, with a search for lower electronic states, 2 runs (87 to 94 atoms): 48 to 72 s each on 16 vCPUs (AMD EPYC).", "searches for saddles and their ends with a learned potential, and not DFT (94 atoms): 23 s on one shared H100.", "rev-vdW-DF2 force constants of an adsorbate by finite differences in our DFT code, 2 runs (94 atoms): 456 to 652 s each on 16 vCPUs (AMD EPYC)."]}